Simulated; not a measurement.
{"formula": "CoNiPdPt", "space_group": "I-4m2", "property": "plasma frequency and Fermi velocity", "method": {"name": "r²SCAN", "program": "The DFT code and BoltzTraP2 26.3.1", "known_error": "In our tests on 28 metals, its plasma frequencies missed the measured ones by 13% in the median and were mostly too high, most of all in the magnets Fe and FeSn, at 1.7 and 2.6 times the measured."}, "notes": ["BoltzTraP2 interpolated the bands from 330 irreducible k-points. The sums over the Fermi surface are at 300 K, without spin–orbit coupling. The plasma frequency is Drude's, unscreened. All electrons are taken to have one mean free path λ, which isn't calculated. Correlations that make electrons heavier are left out.", "These are the figures of the magnetic order that is given, and can change much with that order.", "The remaining notes are on the crystal's structure and ground state.", "r²SCAN puts the magnetic metals Cr, Fe and Co too low in energy beside many of their compounds, so one that has been made can seem unstable, most of all where that element is among its competing phases.", "r²SCAN can give a metal moments that are too large, or that the real one lacks, and can choose the wrong order."], "values": {"plasma_frequency_eV": 5.9, "rms_fermi_velocity_1e5_m_per_s": 4.88, "resistivity_times_mean_free_path_1e-16_ohm_m2": 9.26, "lowest_plasma_frequency_eV": 5.81, "highest_plasma_frequency_eV": 6.06, "resistivity_times_mean_free_path_along_best_axis_1e-16_ohm_m2": 9.21, "resistivity_times_mean_free_path_along_worst_axis_1e-16_ohm_m2": 9.29, "spin_polarisation_of_current_percent": 52}, "structure": {"cell": {"a": 3.893, "c": 6.981}, "sites": [["Co", "2a", 0, 0, 0], ["Ni", "2b", 0, 0, 0.5], ["Pd", "2c", 0, 0.5, 0.25], ["Pt", "2d", 0, 0.5, 0.75]], "relaxed_in": "r²SCAN", "starting_structure": "a calculated one from the Alexandria database"}, "ground_state": {"method": "r²SCAN", "program": "dft", "energy_above_hull_meV_per_atom": 25, "magnetic_order": "ferromagnetic"}, "notes_on_the_results": {"notes": ["The plasma frequency is 5.81 eV in the ab plane and 6.06 along c, with a root mean square of 5.90.", "The resistivity times λ is 9.29 × 10⁻¹⁶ Ω m² in the ab plane and 9.21 along c, with a harmonic mean of 9.26.", "The mean plasma frequency is 5.13 eV for the majority spin and 2.90 eV for the minority spin, which add in squares. In these sums the two spins have 0.12 and 0.62 states per eV and atom, with root-mean-square velocities of 10.8 and 2.61 × 10⁵ m/s. With one relaxation time, the current's spin polarisation is 52%, in favour of the majority spin."]}, "run_times": {"this_property": ["r²SCAN single point with band energies, 3 runs (4 atoms, 3,888 k-points, spin-polarised): from 21 s (bands at 163 k-points) to 23 s (bands at 320 k-points) on 16 vCPUs (AMD EPYC), summing to 67 s.", "BoltzTraP2, band interpolation and Boltzmann transport, 2 runs (4 atoms, 10 bands): 26 s (163 irreducible k-points) and 28 s (330 irreducible k-points) on 4 vCPUs (AMD EPYC).", "Together these used 21 vCPU-minutes."]}}